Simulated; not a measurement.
{"formula": "Pt5ZnBi", "space_group": "P4/mmm", "property": "electric field gradients and quadrupole couplings", "method": {"name": "r²SCAN", "program": "dft", "known_error": "These runs use's own PAW data, which differ from the ground state's."}, "notes": ["Spin–orbit coupling is left out, which can move the gradients at and beside Pt and Bi. In our tests it moved some heavy elements' by next to nothing, and Bi's in Bi₂Se₃ by over half."], "caution": "Some of these results are doubtful; see the notes after them.", "structure": {"cell": {"a": 3.926, "c": 7.886}, "sites": [["Pt", "1a", 0, 0, 0], ["Pt", "4i", 0, 0.5, 0.2435], ["Zn", "1c", 0.5, 0.5, 0], ["Bi", "1b", 0, 0, 0.5]], "relaxed_in": "r²SCAN", "starting_structure": "a calculated one from the Alexandria database"}, "values": {"sites": {"Pt1": {"Vzz_1e21_V_per_m2": -8.44, "asymmetry": 0.0}, "Pt2": {"Vzz_1e21_V_per_m2": 9.41, "asymmetry": 0.44}, "Zn": {"Vzz_1e21_V_per_m2": -0.58, "asymmetry": 0.0, "isotope": "67Zn", "quadrupole_coupling_size_MHz": 1.71, "highest_NQR_line_MHz": 0.514}, "Bi": {"Vzz_1e21_V_per_m2": -14.5, "asymmetry": 0.0, "Vzz_axis": "along c", "isotope": "209Bi", "quadrupole_coupling_size_MHz": 148, "highest_NQR_line_MHz": 24.6}}}, "ground_state": {"method": "r²SCAN", "program": "dft", "energy_above_hull_meV_per_atom": 53, "magnetic_order": "none"}, "notes_on_the_results": {"notes": ["The gradients are for atoms at rest. Vzz is the tensor's principal value of largest size. A coupling is the size of eQVzz/h, for the isotope's tabulated quadrupole moment Q (Stone, IAEA, INDC(NDS)-0833, 2021, and for Bi arXiv:2503.19488). A site's number counts its element's sites in the structure's order.", "By Löwdin's projections in the DFT code, Bi's p orbital along the axis of Vzz holds 1.13 electrons, and the two across it 1.06 each on average. These counts move charge from anions to cations, so they compare only between sites with like neighbours, and to about 0.03 electron. In our tests an imbalance of under 0.2 electron followed the gradient poorly.", "The gradient at Pt1 and Pt2 is what is left of large parts that cancel.", "At Pt1, Pt2 and Zn, a coarser mesh of k-points may change the gradient by up to a quarter, or by 0.04 × 10²¹ V/m² where it is small.", "We haven't compared a gradient at Pt1 and Pt2 with measurement, so the known error doesn't cover it."]}, "run_times": {"this_property": ["r²SCAN single point with electric field gradients (7 atoms, 3,150 k-points): 3.5 min on 4 vCPUs (Intel Xeon).", "r²SCAN single point with electric field gradients on a coarser k-mesh as a check (7 atoms, 1,536 k-points): 23 s on 4 vCPUs (Intel Xeon).", "r²SCAN single point (7 atoms, 810 k-points): 15 s on 4 vCPUs (AMD EPYC).", "Together these used 16 vCPU-minutes."]}}